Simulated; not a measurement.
{"series": "The ions of TaH₃₋ₙFₙ, in the gas", "what_changes": "the number of H ligands that F replaces, n", "about": "These values are gathered from the members' own records, and the series may have further members that aren't given here. A pair of members is compared in the methods that have both. The methods disagree on it if two put it in opposite orders, each by more than any stated margin, and it's otherwise too close to tell if one is within that margin. Signs are counted likewise. A percentage is null where the mean size is within the margin. Agreement between methods doesn't show that they're right.", "quantities": [{"quantity": "the vertical ionisation energy, in eV", "methods_and_checks": ["Single points in PySCF, in a triple-zeta basis with diffuse functions (quadruple zeta for CCSD(T)), on ωB97X-D3(BJ) structures, with a shared spin–orbit shift and, unless the value is vertical, zero-point energy. A member may never have been made. The check that follows covers only the members that are marked as within it. On 24 measured vertical ionisation energies of transition metals' compounds (d⁰ and d¹⁰ halides and oxides, metallocenes and two carbonyls), ωB97M-V is off by a mean of 0.22 eV (2.3%), which passes the limit of 5% that was set beforehand, as do its trends."], "members": [{"member": "TaH3", "ωB97M-V": 7.94, "PBE0-D3(BJ)": 7.99, "r²SCAN-D4": 8.02, "B2GP-PLYP-D3(BJ)": 7.89, "CCSD(T)": 7.9}, {"member": "TaH2F", "ωB97M-V": 8.2, "PBE0-D3(BJ)": 8.26, "r²SCAN-D4": 8.24, "B2GP-PLYP-D3(BJ)": 8.14, "CCSD(T)": 8.16}, {"member": "TaHF2", "note": "The singlet of TaHF2 lies too close to its triplet to be sure of its spin.", "ωB97M-V": 8.44, "PBE0-D3(BJ)": 8.52, "r²SCAN-D4": 8.46, "B2GP-PLYP-D3(BJ)": 8.39, "CCSD(T)": 8.41}, {"member": "TaF3", "ωB97M-V": 8.4, "PBE0-D3(BJ)": 8.23, "r²SCAN-D4": 8.09, "B2GP-PLYP-D3(BJ)": 8.29, "CCSD(T)": 8.35}], "agreement": {"margin": 0.05, "all methods": {"on_each_member's_sign": {"agree": 4, "disagree": 0}, "on_each_pair's_order": {"agree": 4, "disagree": 1, "too_close_to_tell": 1}}, "PBE0-D3(BJ) against ωB97M-V": {"on_each_member's_sign": {"agree": 4, "disagree": 0}, "on_each_pair's_order": {"agree": 4, "disagree": 0, "too_close_to_tell": 2}, "mean_difference": 0.005, "mean_absolute_difference_as_percent_of_the_mean_size": 1.1, "mean_absolute_difference_in_changes_between_members_as_percent_of_their_mean_size": 44.7}, "r²SCAN-D4 against ωB97M-V": {"on_each_member's_sign": {"agree": 4, "disagree": 0}, "on_each_pair's_order": {"agree": 4, "disagree": 1, "too_close_to_tell": 1}, "mean_difference": -0.0425, "mean_absolute_difference_as_percent_of_the_mean_size": 1.4, "mean_absolute_difference_in_changes_between_members_as_percent_of_their_mean_size": 70.0}, "B2GP-PLYP-D3(BJ) against ωB97M-V": {"on_each_member's_sign": {"agree": 4, "disagree": 0}, "on_each_pair's_order": {"agree": 5, "disagree": 0, "too_close_to_tell": 1}, "mean_difference": -0.0675, "mean_absolute_difference_as_percent_of_the_mean_size": 0.8, "mean_absolute_difference_in_changes_between_members_as_percent_of_their_mean_size": 11.2}, "CCSD(T) against ωB97M-V": {"on_each_member's_sign": {"agree": 4, "disagree": 0}, "on_each_pair's_order": {"agree": 5, "disagree": 0, "too_close_to_tell": 1}, "mean_difference": -0.04, "mean_absolute_difference_as_percent_of_the_mean_size": 0.5, "mean_absolute_difference_in_changes_between_members_as_percent_of_their_mean_size": 3.5}}}, {"quantity": "the adiabatic ionisation energy, in eV", "methods_and_checks": ["Single points in PySCF, in a triple-zeta basis with diffuse functions (quadruple zeta for CCSD(T)), on ωB97X-D3(BJ) structures, with a shared spin–orbit shift and, unless the value is vertical, zero-point energy. A member may never have been made. Each ion has the lowest form that any start reached. Other isomers weren't searched for, and may lie lower. The check that follows covers only the members that are marked as within it. On 23 measured adiabatic ionisation energies of transition metals' compounds (small oxides, carbonyls, Cp compounds and three monofluorides), ωB97M-V is off by a mean of 0.22 eV (2.9%), which passes the limit of 5% that was set beforehand, as do its trends."], "members": [{"member": "TaH3", "ωB97M-V": 7.74, "PBE0-D3(BJ)": 7.8, "r²SCAN-D4": 7.82, "B2GP-PLYP-D3(BJ)": 7.71, "CCSD(T)": 7.76}, {"member": "TaH2F", "ωB97M-V": 7.89, "PBE0-D3(BJ)": 7.94, "r²SCAN-D4": 7.9, "B2GP-PLYP-D3(BJ)": 7.87, "CCSD(T)": 7.91}, {"member": "TaHF2", "note": "The singlet of TaHF2 lies too close to its triplet to be sure of its spin.", "ωB97M-V": 8.12, "PBE0-D3(BJ)": 8.16, "r²SCAN-D4": 8.1, "B2GP-PLYP-D3(BJ)": 8.1, "CCSD(T)": 8.16}, {"member": "TaF3", "ωB97M-V": 8.29, "PBE0-D3(BJ)": 8.1, "r²SCAN-D4": 7.97, "B2GP-PLYP-D3(BJ)": 8.19, "CCSD(T)": 8.27}], "agreement": {"margin": 0.05, "all methods": {"on_each_member's_sign": {"agree": 4, "disagree": 0}, "on_each_pair's_order": {"agree": 5, "disagree": 1}}, "PBE0-D3(BJ) against ωB97M-V": {"on_each_member's_sign": {"agree": 4, "disagree": 0}, "on_each_pair's_order": {"agree": 5, "disagree": 1}, "mean_difference": -0.01, "mean_absolute_difference_as_percent_of_the_mean_size": 1.1, "mean_absolute_difference_in_changes_between_members_as_percent_of_their_mean_size": 40.4}, "r²SCAN-D4 against ωB97M-V": {"on_each_member's_sign": {"agree": 4, "disagree": 0}, "on_each_pair's_order": {"agree": 5, "disagree": 1}, "mean_difference": -0.0625, "mean_absolute_difference_as_percent_of_the_mean_size": 1.3, "mean_absolute_difference_in_changes_between_members_as_percent_of_their_mean_size": 65.4}, "B2GP-PLYP-D3(BJ) against ωB97M-V": {"on_each_member's_sign": {"agree": 4, "disagree": 0}, "on_each_pair's_order": {"agree": 6, "disagree": 0}, "mean_difference": -0.0425, "mean_absolute_difference_as_percent_of_the_mean_size": 0.5, "mean_absolute_difference_in_changes_between_members_as_percent_of_their_mean_size": 13.3}, "CCSD(T) against ωB97M-V": {"on_each_member's_sign": {"agree": 4, "disagree": 0}, "on_each_pair's_order": {"agree": 6, "disagree": 0}, "mean_difference": 0.015, "mean_absolute_difference_as_percent_of_the_mean_size": 0.3, "mean_absolute_difference_in_changes_between_members_as_percent_of_their_mean_size": 9.6}}}, {"quantity": "the adiabatic electron affinity, in eV", "methods_and_checks": ["Single points in PySCF, in a triple-zeta basis with diffuse functions (quadruple zeta for CCSD(T)), on ωB97X-D3(BJ) structures, with a shared spin–orbit shift and, unless the value is vertical, zero-point energy. A member may never have been made. Each ion has the lowest form that any start reached. Other isomers weren't searched for, and may lie lower. The check that follows covers only the members that are marked as within it. On 36 measured adiabatic electron affinities of transition metals' compounds (mostly oxides and carbonyls, with only two halides), ωB97M-V is off by a mean of 0.20 eV (9.8%), which passes the limit of 12% that was set beforehand, as do its trends."], "members": [{"member": "TaH3", "ωB97M-V": 0.85, "PBE0-D3(BJ)": 0.93, "r²SCAN-D4": 0.97, "B2GP-PLYP-D3(BJ)": 0.76, "CCSD(T)": 0.87}, {"member": "TaH2F", "note": "The doublet of TaH2F⁻ lies too close to its quartet to be sure of its spin.", "ωB97M-V": 0.64, "PBE0-D3(BJ)": 0.71, "r²SCAN-D4": 0.73, "B2GP-PLYP-D3(BJ)": 0.56, "CCSD(T)": 0.68}, {"member": "TaHF2", "note": "The singlet of TaHF2 lies too close to its triplet to be sure of its spin.", "ωB97M-V": 0.84, "PBE0-D3(BJ)": 0.74, "r²SCAN-D4": 0.75, "B2GP-PLYP-D3(BJ)": 0.85, "CCSD(T)": 0.96}, {"member": "TaF3", "ωB97M-V": 0.69, "PBE0-D3(BJ)": 0.75, "r²SCAN-D4": 0.76, "B2GP-PLYP-D3(BJ)": 0.73, "CCSD(T)": 0.76}], "agreement": {"margin": 0.05, "all methods": {"on_each_member's_sign": {"agree": 4, "disagree": 0}, "on_each_pair's_order": {"agree": 1, "disagree": 1, "too_close_to_tell": 4}}, "PBE0-D3(BJ) against ωB97M-V": {"on_each_member's_sign": {"agree": 4, "disagree": 0}, "on_each_pair's_order": {"agree": 2, "disagree": 0, "too_close_to_tell": 4}, "mean_difference": 0.0275, "mean_absolute_difference_as_percent_of_the_mean_size": 10.3, "mean_absolute_difference_in_changes_between_members_as_percent_of_their_mean_size": 70.5}, "r²SCAN-D4 against ωB97M-V": {"on_each_member's_sign": {"agree": 4, "disagree": 0}, "on_each_pair's_order": {"agree": 2, "disagree": 0, "too_close_to_tell": 4}, "mean_difference": 0.0475, "mean_absolute_difference_as_percent_of_the_mean_size": 12.3, "mean_absolute_difference_in_changes_between_members_as_percent_of_their_mean_size": 83.3}, "B2GP-PLYP-D3(BJ) against ωB97M-V": {"on_each_member's_sign": {"agree": 4, "disagree": 0}, "on_each_pair's_order": {"agree": 3, "disagree": 0, "too_close_to_tell": 3}, "mean_difference": -0.03, "mean_absolute_difference_as_percent_of_the_mean_size": 7.3, "mean_absolute_difference_in_changes_between_members_as_percent_of_their_mean_size": 61.5}, "CCSD(T) against ωB97M-V": {"on_each_member's_sign": {"agree": 4, "disagree": 0}, "on_each_pair's_order": {"agree": 4, "disagree": 0, "too_close_to_tell": 2}, "mean_difference": 0.0625, "mean_absolute_difference_as_percent_of_the_mean_size": 8.3, "mean_absolute_difference_in_changes_between_members_as_percent_of_their_mean_size": 42.3}}}, {"quantity": "the peak of the total cross section for ionisation by electrons, in Å²", "methods_and_checks": ["The binary-encounter-Bethe (BEB) model, on PySCF's Hartree–Fock orbitals with its threshold moved to DFT's ionisation energy, or on G₀W₀'s levels from ωB97X-D3(BJ). Both have core potentials beyond Ne. On 1 measured peak cross section of a transition metal's compound, BEB on Hartree–Fock's levels is off by 0.30 Å² (2.0%), but that is too few to judge."], "members": [{"member": "TaH3", "BEB on Hartree–Fock's levels": 7.0, "BEB on G₀W₀'s levels": 7.7}, {"member": "TaH2F", "BEB on Hartree–Fock's levels": 6.72, "BEB on G₀W₀'s levels": 7.61}, {"member": "TaHF2", "note": "The singlet of TaHF2 lies too close to its triplet to be sure of its spin.", "BEB on Hartree–Fock's levels": 6.69, "BEB on G₀W₀'s levels": 7.8}, {"member": "TaF3", "BEB on Hartree–Fock's levels": 6.88, "BEB on G₀W₀'s levels": 8.19}], "agreement": {"BEB on G₀W₀'s levels against BEB on Hartree–Fock's levels": {"on_each_member's_sign": {"agree": 4, "disagree": 0}, "on_each_pair's_order": {"agree": 3, "disagree": 3}, "mean_difference": 1.0, "mean_absolute_difference_as_percent_of_the_mean_size": 14.7, "mean_absolute_difference_in_changes_between_members_as_percent_of_their_mean_size": 188.1}}}, {"quantity": "the mean static electronic polarisability, in Å³", "methods_and_checks": ["ωB97M-V without its VV10 term, in PySCF, with all electrons in x2c-TZVPPall and diffuse functions. The polarisability is the electronic part alone, from the dipole in small static fields. The check that follows covers only the members that are marked as within it. On 16 measured polarisabilities (of hydrides, halides, three metallocenes and OsO4), ωB97M-V is off by a mean of 0.31 Å³ (3.6%), which passes the limit of 6% that was set beforehand, as do its trends."], "members": [{"member": "TaH3", "ωB97M-V": 8.15}, {"member": "TaH2F", "ωB97M-V": 7.61}, {"member": "TaHF2", "note": "The singlet of TaHF2 lies too close to its triplet to be sure of its spin.", "ωB97M-V": 6.95}, {"member": "TaF3", "ωB97M-V": 7.23}]}]}